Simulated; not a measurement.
{"formula": "Nd5V2O12", "space_group": "P-1", "property": "magnetic ground state among collinear orders", "method": {"name": "r²SCAN+U (U = 1 eV on V)", "program": "our DFT code", "known_error": "On oxides and halides with a U in our tests, it told rightly whether a magnet has a net moment or is an antiferromagnet in 158 of 184, missed measured ordered moments by 0.3 μB on average, and gave an order to 10 of 11 that really have none. Its competing phases and elements may have used any of our builds. Put on one zero, their energies agreed within 0.13 meV per atom in nine of ten, but about one magnetic run in fifty ended in another state."}, "notes": ["The moments are spins alone, and a site's is that within a sphere whose radius is about 0.4 of its atom's shortest bond.", "Nd is calculated as trivalent, with its 4f electrons held in the core, so their moment and levels are left out. Its PAW file is pslibrary's, regenerated with an added f projector that was set by agreement with VASP.", "A U can give moments to a compound with one d electron that really has none, as it does the metal SrVO₃, and VO₂, whose ions really pair."], "caution": "Some of these results are doubtful; see the notes after them.", "values": {"magnetic_order_without_4f_moments": "antiferromagnetic", "kind_of_order_is_decided_in_this_method": true, "net_moment_without_4f_moments_μB_per_formula_unit": 0.0, "site_moments_without_4f_moments_μB": {"V": [0.39, -0.39]}, "list_of_orders_from_another_structure_or_filling": [{"order": "spins opposed in none of the V–V pairs at 2.72 Å, none at 3.18 Å, none at 6.29 Å and all at 7.60 Å", "energy_meV_per_magnetic_atom": -0.7}, {"order": "spins opposed in none of the V–V pairs at 2.72 Å, none at 3.18 Å, all at 6.29 Å and all at 7.60 Å", "energy_meV_per_magnetic_atom": -0.7}, {"order": "parallel spins", "energy_meV_per_magnetic_atom": 0}, {"order": "spins opposed in none of the V–V pairs at 2.72 Å, none at 3.18 Å, all at 6.29 Å and none at 7.60 Å", "energy_meV_per_magnetic_atom": 0.0}, {"order": "the ground state's order (spins opposed in none of the V–V pairs at 2.72 Å, all at 3.18 Å, half at 6.29 Å and all at 7.60 Å)", "energy_meV_per_magnetic_atom": 4.3}, {"order": "spins opposed in all of the V–V pairs at 2.72 Å, none at 3.18 Å, half at 6.29 Å and all at 7.60 Å", "energy_meV_per_magnetic_atom": 135}]}, "structure": {"cell": {"a": 6.003, "b": 6.933, "c": 7.592, "alpha": 105.46, "beta": 90.51, "gamma": 115.56}, "sites": [["Nd", "1a", 0, 0, 0], ["Nd", "2i", 0.305, 0.6132, 0.6651], ["Nd", "2i", 0.3115, 0.6186, 0.143], ["V", "2i", 0.2268, 0.0004, 0.4663], ["O", "2i", 0.0074, 0.0038, 0.679], ["O", "2i", 0.0925, 0.687, 0.9166], ["O", "2i", 0.1071, 0.6993, 0.4319], ["O", "2i", 0.4066, 0.3098, 0.0786], ["O", "2i", 0.4089, 0.3043, 0.5778], ["O", "2i", 0.4636, 0.0026, 0.3186]], "relaxed_in": "r²SCAN+U (U = 1 eV on V)", "starting_structure": "a calculated one from the Alexandria database"}, "ground_state": {"method": "r²SCAN+U", "program": "our DFT code", "energy_above_hull_meV_per_atom": 20}, "notes_on_the_results": {"notes": ["By their coarse meshes of k-points, the list's energies can be several meV off.", "The runs in the list of orders had another structure, spin state or filling of the orbitals than the ground state, so their energies don't measure the coupling of its spins.", "The crystal's relaxation began in space group C2/m with 19 atoms in the primitive cell, and didn't keep that symmetry.", "Another structure of this formula, one from Alexandria in space group C2, lies 5 meV per atom below the crystal.", "Spins are parallel out to 2.77 Å, and opposed in all of the V–V pairs at 3.32 Å. The spins form (−1 1 1) layers 1.9 to 2.1 Å apart, two up and two down.", "This is the lowest state found from 13 collinear starts. The list's distances and energies, per V, are from rougher runs with fewer k-points, on the structure to which parallel spins first relaxed. With the two compared states relaxed and with the full k-points, this state lies 3.6 meV per V below parallel spins. The order that is lowest in the list ends 83 meV per V above this one. It seems to lack the change of structure that this one has. So that difference may be no coupling of the spins, and the pattern of the opposed spins is in doubt. The list leaves out further states, from +4.9 up. In the list, the state at +135 is a metal.", "Parallel spins gain 80 meV per V by a distortion that changes the crystal's symmetry, to which an opposed order led, and the comparison allows for that."]}}